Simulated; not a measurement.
{"formula": "Ir3Zn2Ga", "space_group": "Cmmm", "property": "Bader charges", "method": {"name": "r²SCAN, with Bader's analysis of the density", "program": "our DFT code", "known_error": "In our tests on over 100 crystals, our DFT code's and VASP's mean charges of an element differed by 0.01 e in the median, and by about 0.3 e at most, in perchlorates, where our DFT code's match a calculation with all the electrons."}, "notes": ["A Bader charge is not an oxidation state: in a salt it's usually smaller, and in an alloy it also counts how the atoms share the space.", "Our own script averages the atoms' charges, and gives any maximum of the density on a bond between two like atoms of a non-metal or metalloid to those atoms.", "Electrons between the atoms, as in an electride, count as an atom's unless the density has a maximum there.", "The values leave out spin–orbit coupling."], "values": {"mean_charges_e": {"Ir": -0.72, "Zn": 0.63, "Ga": 0.89}, "mean_basin_volumes_Å3": {"Ir": 17.7, "Zn": 9.5, "Ga": 9.6}}, "structure": {"cell": {"a": 4.252, "b": 12.759, "c": 6.013}, "sites": [["Ir", "4k", 0, 0, 0.2502], ["Ir", "8n", 0, 0.3319, 0.2537], ["Zn", "2b", 0.5, 0, 0], ["Zn", "2c", 0.5, 0, 0.5], ["Zn", "4i", 0, 0.1668, 0], ["Ga", "4j", 0, 0.1638, 0.5]], "relaxed_in": "r²SCAN", "starting_structure": "a calculated one from the Alexandria database"}, "ground_state": {"method": "r²SCAN", "program": "our DFT code", "energy_above_hull_meV_per_atom": 16, "magnetic_order": "none"}, "run_times": {"this_property": ["Our DFT code, r²SCAN single point with Bader charges (12 atoms, 540 k-points): 55 s on 4 vCPUs (Intel Xeon)."]}}